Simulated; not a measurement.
{"material": "Ni₃Sb on α-Ga₂O₃(0001)", "family": "contacts to zinc oxide and gallium oxide", "design": {"semiconductor": "alpha-Ga2O3", "face": "(0001)", "contact": "Ni3Sb"}, "name": "Ni₃Sb on α-Ga₂O₃(0001)", "semiconductor": "alpha-Ga2O3", "semiconductor_face": "(0001)", "contact": "Ni3Sb", "contact_structure": "relaxed from COD 1537947", "contact_space_group": "Pmmn", "spin": "none, so any magnetic order is left out", "terminating_element": null, "segregated_element": null, "method": "Periodic cells of alternating semiconductor and contact, each with two interfaces and its own orientation of the contact, which takes the strain. The learned potential PET-MAD chose each cell's endings and arrangement. Our DFT code then relaxed all but the semiconductor's middle in r²SCAN (PAW, 480 eV). A barrier joins r²SCAN's Fermi level to the bulk's HSE06 band edges through the electrostatic potential in that middle, with spin–orbit coupling in the valence edge. It and the interface energy are means of the cell's two interfaces. The interface energy is against the bulk semiconductor and the strained contact, whose strain energy is the learned potential's, at the chemical potentials given, which are in the middle of any range that is left free, and against the pure element for any added atoms. That with no reservoir has each cell at the potentials that favour it least, of those that the two crystals allow. A relaxation has settled once its forces are under 0.12 eV/Å and the next step promises under 0.03 eV, or once they are under 0.35 eV/Å and two steps have gained under 0.03 eV.", "check_against_measurements": {"summary": "This method failed its comparison with measurements on such contacts. Against published electron barriers of 28 contacts on ZnO and β-Ga₂O₃, it was 0.57 eV off (root mean square), and 0.28 eV too low on average. The difference between two contacts was 0.75 eV off, which is worse than the 0.25 eV of predicting none, as it makes barriers vary with the metal far more than measured ones do. Compounds and interface energies are unchecked. That comparison came before the search was made to favour stoichiometric faces, and a rerun of most of its cases was still worse than predicting none. The calculated gaps of ZnO and β-Ga₂O₃ are only 2.50 and 4.19 eV, against a measured 3.35 (as quoted in Allen's thesis, University of Canterbury, 2008) and 4.88 (as quoted by Mock et al., Physical Review B 96, 245205, 2017), so hole barriers are probably too low. So these values are this method's, and aren't known to be a real contact's.", "properties": {}}, "notes": ["with one cell, the barrier is that of the arrangement found, and another search could give a different one", "every interface is clean and at 0 K; the search lets the outer 3 to 4 Å of each crystal mix, which for a reactive metal can take up most or all of the contact, as that may be only 11 Å thick", "the search is short and can miss the lowest arrangement, and the barriers have no image lowering or band bending", "the k-mesh is shifted to leave out the zone's centre, so states at a band's very edge aren't sampled; a negative barrier means that the Fermi level lies in the band, and its size is rough", "VASP supplied the band edges' small steps from the k-mesh to the true extrema, and the spin–orbit shift", "in choosing the cells, any more or less O than a stoichiometric face has was priced at whichever end of the semiconductor's range of chemical potentials favours it least"], "electron_barrier_eV": 2.46, "hole_barrier_eV": 2.17, "hse06_band_gap_eV": 4.62, "interface_energy_J_per_m2": 1.38, "interface_energy_with_no_reservoir_J_per_m2": 1.49, "values_are": "means over the cells", "cells_without_a_result": 0, "barrier_standard_error_eV": 0.36, "barrier_standard_error_is": "from the difference between a cell's two interfaces", "chemical_potentials_against_the_elements_eV": {"Ga": -2.59, "O": -1.72, "Ni": -0.07, "Sb": -0.2}, "cells": [{"contact_face": "(001)", "contact_strains_percent": [1.7, -5.4], "area_angstrom2": 43.0, "formula": "Ga40Ni39O60Sb16", "electron_barrier_eV": 2.46, "hole_barrier_eV": 2.17, "interface_energy_J_per_m2": 1.38, "rough_electron_barriers_at_the_semiconductors_upper_and_lower_faces_from_the_field_in_its_middle_eV": [2.1, 2.82], "k_mesh": [6, 4, 1], "largest_force_eV_per_angstrom": 0.062, "relaxation_settled": true, "thickest_mixed_layer_angstrom": 0.0, "contact_atoms": 55, "contact_atoms_over_3.6_angstrom_from_the_semiconductors": 48, "structure_from_the_learned_potential": {"lattice_angstrom": [[4.984, 0.0, 0.0], [0.0, 8.633, 0.0], [0.141, -0.883, 41.197]], "species": ["Ni", "Ni", "Ni", "Ni", "Sb", "Sb", "Ni", "Ni", "Sb", "Ni", "Sb", "Ga", "Ga", "O", "O", "O", "O", "O", "O", "Ga", "Ga", "Ga", "Ga", "O", "O", "O", "O", "O", "O", "Ga", "Ga", "Ga", "Ga", "O", "O", "O", "O", "O", "O", "Ga", "Ga", "Ga", "Ga", "O", "O", "O", "O", "O", "O", "Ga", "Ga", "Ga", "Ga", "O", "O", "O", "O", "O", "O", "Ga", "Ga", "Ga", "Ga", "O", "O", "O", "O", "O", "O", "Ga", "Ga", "Ga", "Ga", "O", "O", "O", "O", "O", "O", "Ga", "Ga", "Ga", "Ga", "O", "O", "O", "O", "O", "O", "Ga", "Ga", "Ga", "Ga", "O", "O", "O", "O", "O", "O", "Ga", "Ga", "Ga", "Ga", "O", "O", "O", "O", "O", "O", "Ga", "Ga", "Ni", "Sb", "Ni", "Sb", "Sb", "Ni", "Sb", "Ni", "Ni", "Ni", "Ni", "Ni", "Ni", "Ni", "Ni", "Ni", "Ni", "Ni", "Sb", "Sb", "Sb", "Sb", "Ni", "Ni", "Ni", "Ni", "Ni", "Ni", "Ni", "Ni", "Ni", "Ni", "Ni", "Ni", "Sb", "Sb", "Sb", "Sb", "Ni", "Ni", "Ni", "Ni", "Ni", "Ni"], "cartesian_positions_angstrom": [[1.071, 2.673, -14.164], [3.544, 2.673, -14.166], [3.58, 6.991, -14.162], [1.048, 6.991, -14.15], [4.801, 4.858, -13.356], [4.8, 0.502, -13.356], [2.308, 0.543, -13.373], [2.31, 4.787, -13.35], [2.33, 6.98, -12.026], [4.796, 2.711, -11.958], [2.302, 2.638, -11.77], [4.957, 2.889, -9.469], [2.499, 7.198, -9.195], [1.559, 5.692, -8.955], [4.272, 7.145, -8.971], [1.668, 0.136, -8.975], [1.746, 2.826, -8.996], [4.051, 1.403, -8.956], [4.149, 4.432, -8.972], [2.494, 4.306, -8.072], [4.989, 0.021, -8.079], [4.984, 5.748, -7.735], [2.494, 1.45, -7.731], [0.768, 7.299, -6.731], [3.276, 5.647, -6.727], [3.447, 0.012, -6.729], [3.24, 2.982, -6.718], [0.96, 4.328, -6.718], [0.786, 1.327, -6.719], [-0.002, 2.879, -5.9], [2.495, 7.194, -5.883], [4.988, 0.001, -5.314], [2.488, 4.315, -5.307], [1.732, 8.499, -4.466], [4.232, 1.565, -4.471], [1.511, 2.884, -4.463], [4.221, 4.185, -4.468], [1.743, 5.882, -4.465], [4.008, 7.203, -4.469], [2.492, 1.439, -3.657], [0.0, 5.755, -3.657], [0.0, 2.878, -3.064], [2.492, 7.194, -3.064], [0.757, 4.445, -2.24], [3.249, 2.75, -2.24], [0.979, 1.439, -2.24], [3.249, 0.128, -2.24], [0.757, 7.066, -2.24], [3.471, 5.755, -2.24], [2.492, 4.316, -1.417], [0.0, 0.0, -1.417], [2.492, 1.439, -0.823], [0.0, 5.755, -0.823], [4.228, 1.311, 0.0], [1.736, 3.006, 0.0], [4.005, 4.316, 0.0], [1.736, 5.627, 0.0], [4.228, 7.322, 0.0], [1.513, 8.633, 0.0], [0.0, 2.878, 0.823], [2.492, 7.194, 0.823], [2.492, 4.316, 1.417], [4.984, 8.633, 1.417], [3.249, 5.884, 2.24], [0.757, 4.188, 2.24], [3.471, 2.878, 2.24], [0.757, 1.567, 2.24], [3.249, 8.505, 2.24], [0.979, 7.194, 2.24], [0.0, 5.755, 3.064], [2.492, 1.439, 3.064], [0.0, 2.878, 3.657], [2.492, 7.194, 3.657], [1.735, 2.747, 4.483], [4.226, 4.447, 4.482], [1.51, 5.759, 4.48], [4.228, 7.065, 4.483], [1.74, 0.128, 4.484], [4.003, 1.438, 4.484], [2.487, 4.32, 5.302], [4.988, 8.632, 5.297], [-0.009, 5.756, 5.909], [2.497, 1.438, 5.911], [0.75, 1.304, 6.705], [3.26, 3.014, 6.717], [0.981, 4.32, 6.717], [3.237, 5.636, 6.724], [3.471, 8.62, 6.732], [0.749, 7.321, 6.733], [0.012, 2.874, 7.532], [2.479, 7.195, 7.561], [4.972, 8.634, 8.13], [2.496, 4.316, 8.14], [1.513, 2.872, 8.937], [4.191, 1.557, 8.957], [4.221, 4.256, 8.975], [1.718, 8.531, 8.976], [1.748, 5.876, 8.999], [4.025, 7.17, 9.02], [2.469, 1.461, 9.961], [0.031, 5.758, 9.949], [4.955, 2.909, 10.29], [2.486, 7.19, 10.346], [3.29, 2.79, 11.155], [0.713, 4.399, 11.183], [0.797, 7.082, 11.199], [3.193, 0.073, 11.206], [0.913, 1.543, 11.201], [3.356, 5.832, 11.44], [4.97, 0.039, 11.458], [2.42, 4.234, 11.811], [3.763, 6.002, 13.333], [0.059, 3.92, 14.082], [2.532, 3.929, 14.2], [4.89, 8.216, 14.217], [2.465, 6.125, 15.573], [4.962, 6.06, 15.595], [2.445, 1.76, 15.631], [4.925, 1.787, 15.667], [1.213, 8.248, 16.361], [3.672, 8.262, 16.4], [1.231, 3.939, 16.419], [3.729, 3.939, 16.424], [1.211, 1.786, 17.915], [1.206, 6.1, 17.876], [3.686, 1.793, 17.927], [3.686, 6.097, 17.881], [2.445, 8.257, 18.602], [2.459, 3.95, 18.64], [4.942, 8.258, 18.637], [4.953, 3.948, 18.655], [2.45, 1.784, 20.241], [2.449, 6.105, 20.225], [4.943, 1.788, 20.254], [4.941, 6.104, 20.239], [1.206, 8.26, 20.946], [1.209, 3.948, 20.961], [3.694, 8.259, 20.946], [3.696, 3.947, 20.962], [1.203, 1.786, 22.491], [1.204, 6.104, 22.487], [3.699, 1.786, 22.491], [3.698, 6.103, 22.487], [2.451, 8.26, 23.194], [2.451, 3.945, 23.202], [4.943, 8.259, 23.205], [4.944, 3.948, 23.214], [2.451, 1.786, 24.797], [2.452, 6.103, 24.796], [4.944, 1.788, 24.813], [4.946, 6.104, 24.828], [1.195, 8.268, 25.541], [1.197, 3.94, 25.55], [3.707, 8.268, 25.539], [3.706, 3.938, 25.548]]}, "structure_relaxed_in_r2scan": {"lattice_angstrom": [[4.984, 0.0, 0.0], [0.0, 8.633, 0.0], [0.179, -0.905, 41.175]], "species": ["Ni", "Ni", "Ni", "Ni", "Sb", "Sb", "Ni", "Ni", "Sb", "Ni", "Sb", "Ga", "Ga", "O", "O", "O", "O", "O", "O", "Ga", "Ga", "Ga", "Ga", "O", "O", "O", "O", "O", "O", "Ga", "Ga", "Ga", "Ga", "O", "O", "O", "O", "O", "O", "Ga", "Ga", "Ga", "Ga", "O", "O", "O", "O", "O", "O", "Ga", "Ga", "Ga", "Ga", "O", "O", "O", "O", "O", "O", "Ga", "Ga", "Ga", "Ga", "O", "O", "O", "O", "O", "O", "Ga", "Ga", "Ga", "Ga", "O", "O", "O", "O", "O", "O", "Ga", "Ga", "Ga", "Ga", "O", "O", "O", "O", "O", "O", "Ga", "Ga", "Ga", "Ga", "O", "O", "O", "O", "O", "O", "Ga", "Ga", "Ga", "Ga", "O", "O", "O", "O", "O", "O", "Ga", "Ga", "Ni", "Sb", "Ni", "Sb", "Sb", "Ni", "Sb", "Ni", "Ni", "Ni", "Ni", "Ni", "Ni", "Ni", "Ni", "Ni", "Ni", "Ni", "Sb", "Sb", "Sb", "Sb", "Ni", "Ni", "Ni", "Ni", "Ni", "Ni", "Ni", "Ni", "Ni", "Ni", "Ni", "Ni", "Sb", "Sb", "Sb", "Sb", "Ni", "Ni", "Ni", "Ni", "Ni", "Ni"], "cartesian_positions_angstrom": [[1.065, 2.678, -14.13], [3.5, 2.679, -14.148], [3.56, 6.995, -14.098], [1.031, 6.996, -14.08], [4.785, 4.852, -13.407], [4.781, 0.514, -13.404], [2.29, 0.59, -13.245], [2.293, 4.752, -13.232], [2.314, 6.984, -11.961], [4.743, 2.714, -11.986], [2.244, 2.654, -11.558], [4.931, 2.897, -9.468], [2.5, 7.206, -9.16], [1.56, 5.699, -8.942], [4.276, 7.155, -8.961], [1.671, 0.149, -8.96], [1.754, 2.846, -9.055], [4.052, 1.408, -8.932], [4.147, 4.439, -8.956], [2.494, 4.317, -8.054], [4.995, 0.026, -8.064], [4.987, 5.754, -7.726], [2.503, 1.441, -7.702], [0.77, 7.303, -6.723], [3.278, 5.65, -6.721], [3.453, 0.011, -6.718], [3.231, 2.982, -6.721], [0.959, 4.318, -6.731], [0.791, 1.339, -6.725], [-0.005, 2.88, -5.897], [2.496, 7.194, -5.872], [4.988, -0.001, -5.303], [2.487, 4.314, -5.297], [1.731, 8.502, -4.468], [4.232, 1.565, -4.478], [1.51, 2.882, -4.468], [4.222, 4.186, -4.477], [1.74, 5.88, -4.47], [4.008, 7.201, -4.47], [2.492, 1.439, -3.657], [0.0, 5.755, -3.657], [0.0, 2.878, -3.064], [2.492, 7.194, -3.064], [0.757, 4.445, -2.24], [3.249, 2.75, -2.24], [0.979, 1.439, -2.24], [3.249, 0.128, -2.24], [0.757, 7.066, -2.24], [3.471, 5.755, -2.24], [2.492, 4.316, -1.417], [0.0, 0.0, -1.417], [2.492, 1.439, -0.823], [0.0, 5.755, -0.823], [4.228, 1.311, 0.0], [1.736, 3.006, 0.0], [4.005, 4.316, 0.0], [1.736, 5.627, 0.0], [4.228, 7.322, 0.0], [1.513, 8.633, 0.0], [0.0, 2.878, 0.823], [2.492, 7.194, 0.823], [2.492, 4.316, 1.417], [4.984, 8.633, 1.417], [3.249, 5.884, 2.24], [0.757, 4.188, 2.24], [3.471, 2.878, 2.24], [0.757, 1.567, 2.24], [3.249, 8.505, 2.24], [0.979, 7.194, 2.24], [0.0, 5.755, 3.064], [2.492, 1.439, 3.064], [0.0, 2.878, 3.657], [2.492, 7.194, 3.657], [1.734, 2.751, 4.484], [4.225, 4.447, 4.483], [1.508, 5.761, 4.481], [4.226, 7.068, 4.484], [1.738, 0.127, 4.484], [4.001, 1.44, 4.484], [2.487, 4.323, 5.296], [4.985, 8.634, 5.292], [-0.011, 5.759, 5.901], [2.492, 1.441, 5.904], [0.746, 1.311, 6.704], [3.252, 3.016, 6.718], [0.974, 4.322, 6.714], [3.236, 5.641, 6.72], [3.462, 8.625, 6.73], [0.744, 7.323, 6.731], [0.005, 2.878, 7.522], [2.474, 7.198, 7.548], [4.966, 8.642, 8.118], [2.488, 4.321, 8.129], [1.504, 2.877, 8.932], [4.182, 1.565, 8.954], [4.209, 4.265, 8.972], [1.709, 8.543, 8.967], [1.741, 5.882, 8.987], [4.016, 7.179, 9.01], [2.458, 1.469, 9.955], [0.03, 5.769, 9.926], [4.944, 2.915, 10.273], [2.476, 7.207, 10.328], [3.281, 2.799, 11.152], [0.696, 4.41, 11.179], [0.789, 7.091, 11.181], [3.18, 0.087, 11.199], [0.898, 1.552, 11.194], [3.335, 5.854, 11.432], [4.958, 0.046, 11.431], [2.415, 4.257, 11.773], [3.73, 5.98, 13.338], [0.116, 3.915, 14.011], [2.591, 3.866, 14.216], [4.892, 8.172, 14.188], [2.498, 6.098, 15.609], [4.998, 6.025, 15.552], [2.463, 1.751, 15.714], [4.935, 1.785, 15.558], [1.23, 8.231, 16.326], [3.696, 8.256, 16.382], [1.241, 3.919, 16.41], [3.768, 3.92, 16.43], [1.202, 1.764, 17.913], [1.225, 6.088, 17.857], [3.716, 1.772, 17.933], [3.723, 6.092, 17.872], [2.463, 8.242, 18.569], [2.479, 3.929, 18.604], [4.963, 8.234, 18.652], [4.974, 3.941, 18.676], [2.468, 1.768, 20.226], [2.466, 6.091, 20.209], [4.962, 1.772, 20.282], [4.958, 6.09, 20.256], [1.229, 8.245, 20.954], [1.232, 3.932, 20.962], [3.707, 8.246, 20.953], [3.711, 3.932, 20.963], [1.213, 1.774, 22.49], [1.216, 6.09, 22.486], [3.721, 1.773, 22.489], [3.719, 6.089, 22.486], [2.468, 8.247, 23.184], [2.468, 3.935, 23.169], [4.96, 8.243, 23.222], [4.961, 3.936, 23.23], [2.465, 1.772, 24.774], [2.471, 6.09, 24.79], [4.96, 1.771, 24.866], [4.965, 6.09, 24.87], [1.229, 8.244, 25.55], [1.233, 3.933, 25.547], [3.71, 8.246, 25.546], [3.71, 3.934, 25.546]]}}], "notes_on_the_results": {"notes": ["the search could add or remove atoms at the chemical potentials given, as if from a reservoir, and the interface energy includes what that gained; had the two crystals been their only source, with pure elements left over, the same cells would give 1.49 J/m², or less if those elements reacted in turn"]}, "run_times": ["structure search with the learned potential PET-MAD, 2 runs (146 to 155 atoms): 832 to 967 s each on 16 vCPUs (AMD EPYC).", "r²SCAN relaxation in our DFT code (155 atoms): 388 s on 16 vCPUs (Intel Xeon).", "r²SCAN single point in our DFT code (155 atoms): 1,611 s on 16 vCPUs (Intel Xeon)."]}